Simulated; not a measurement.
{"formula": "CdSb", "space_group": "Pbca", "property": "an error bar on a formation energy", "method": {"name": "BEEF-vdW's ensemble, starting from the crystal as relaxed in r²SCAN+rVV10", "program": "VASP 6.6.1", "settings": {"compare": "elements"}, "run_in": "BEEF-vdW", "as_run": ["Energies in BEEF-vdW, by VASP. Each spread is one standard deviation over its ensemble of functionals, with the structures and densities held.", "The crystal was relaxed again in BEEF-vdW, and its volume grew by 9.0%."], "by_quantity": ["formation energy: BEEF-vdW, with its ensemble's spread"], "in_general": "The crystal, its elements and competing phases are relaxed in BEEF-vdW, a trained functional with an ensemble of variants (Wellendorff et al., 2012). Of our 124 nonmagnetic compounds, 65% had a measured enthalpy within one spread. BEEF-vdW's formation enthalpies were 0.18 eV per atom too shallow for insulators, 0.12 for carbides, nitrides and borides, and about right for intermetallics. The spread misses errors that all variants share, as in NiO. VASP gives the energies, their parts, forces and stresses, and ASE makes the ensemble's members from the parts. Our own scripts step the structures to their minima, take differences between phases, and work out the members' spread and shares."}, "notes": ["Energies in BEEF-vdW, by VASP. Each spread is one standard deviation over its ensemble of functionals, with the structures and densities held.", "It wasn't set against any competing phase."], "caution": "Some of these results are doubtful; see the notes after them.", "structure": {"cell": {"a": 6.495, "b": 8.283, "c": 8.573}, "sites": [["Cd", "8c", 0.0457, 0.1207, 0.1334], ["Sb", "8c", 0.1398, 0.574, 0.8966]], "relaxed_in": "r²SCAN+rVV10", "starting_structure": "a measured one from the Crystallography Open Database"}, "values": {"formation_energy_in_BEEF-vdW_in_eV_per_atom": "-0.052 (relaxed again to a volume 9% larger than its ground state's)", "spread_of_the_formation_energy_over_BEEF-vdW's_ensemble_in_eV_per_atom": "0.052 (relaxed again to a volume 9% larger than its ground state's)"}, "notes_on_the_results": {"notes": ["The crystal was relaxed again in BEEF-vdW, and its volume grew by 9.0%.", "Formation energy: −0.052 eV per atom, with a spread of 0.052, from hcp Cd (space group P6_3/mmc) and rhombohedral Sb (space group R-3m).", "In BEEF-vdW the crystal relaxed again to a volume 9% larger than its ground state's. So a difference from a value for the ground state's structure may be partly the structure's."], "on_the_method": {"uncertainty_of_the_calculation": {"formation energy": "0.05 eV per atom"}}}, "run_times": {"this_calculation": ["VASP, BEEF-vdW single point, 3 runs (16 atoms): from 75 s (3×3×3 k-mesh, light settings) to 3.2 min (54 k-points) on 32 vCPUs (AMD EPYC), summing to 7.2 min.", "The learned potential PET-OMat, finite-difference Hessian to precondition DFT's relaxation (16 atoms): 14 s on 4 vCPUs (AMD EPYC).", "VASP, BEEF-vdW relaxation (16 atoms, 24 k-points, 5 steps): 5.8 min on 32 vCPUs (AMD EPYC).", "VASP, BEEF-vdW single point with its error ensemble (16 atoms, 54 k-points): 3.5 min on 32 vCPUs (AMD EPYC).", "VASP, BEEF-vdW single point with its error ensemble, 2 runs (2 atoms): 50 s (2,890 k-points) and 79 s (12×12×12 k-mesh) on 16 vCPUs (AMD EPYC).", "Together these used 9.4 vCPU-hours."]}}